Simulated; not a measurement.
{"formula": "Hf4Mn3Rh", "space_group": "P2/m", "property": "plasma frequency and Fermi velocity", "method": {"name": "r²SCAN", "program": "The DFT code and BoltzTraP2 26.3.1", "known_error": "In our tests on 28 metals, its plasma frequencies missed the measured ones by 13% in the median and were mostly too high, most of all in the magnets Fe and FeSn, at 1.7 and 2.6 times the measured."}, "notes": ["BoltzTraP2 interpolated the bands from 1484 irreducible k-points. The sums over the Fermi surface are at 300 K, without spin–orbit coupling. The plasma frequency is Drude's, unscreened. All electrons are taken to have one mean free path λ, which isn't calculated. Correlations that make electrons heavier are left out.", "These are the figures of the magnetic order that is given, and can change much with that order.", "The remaining notes are on the crystal's structure and ground state.", "r²SCAN can give a metal moments that are too large, or that the real one lacks, and can choose the wrong order.", "r²SCAN's large moments on Mn made several metals' volumes over 5% too large in our tests."], "caution": "The crystal's structure or ground state is in some doubt; see the notes after the results.", "structure": {"cell": {"a": 4.747, "b": 3.152, "c": 9.435, "beta": 95.6}, "sites": [["Hf", "1a", 0, 0, 0], ["Hf", "1c", 0, 0, 0.5], ["Hf", "2m", 0.4602, 0, 0.2554], ["Mn", "1e", 0.5, 0.5, 0], ["Mn", "2n", 0.066, 0.5, 0.7596], ["Rh", "1h", 0.5, 0.5, 0.5]], "relaxed_in": "r²SCAN", "starting_structure": "a calculated one from the Alexandria database"}, "values": {"plasma_frequency_eV": 2.49, "rms_fermi_velocity_1e5_m_per_s": 2.35, "resistivity_times_mean_free_path_1e-16_ohm_m2": 20.1, "lowest_plasma_frequency_eV": 1.8, "highest_plasma_frequency_eV": 3.36, "resistivity_times_mean_free_path_along_best_axis_1e-16_ohm_m2": 11.8, "resistivity_times_mean_free_path_along_worst_axis_1e-16_ohm_m2": 36.0}, "ground_state": {"method": "r²SCAN", "program": "dft", "energy_above_hull_meV_per_atom": 103, "magnetic_order": "antiferromagnetic", "kind_of_order_is_decided_in_this_method": false}, "notes_on_the_results": {"notes": ["The plasma frequency is 3.36 eV along b, 2.01 at 5° from a and 1.80 at 5° from the normal to the ab plane, with a root mean square of 2.49. On their own k-mesh, these sums have 0.75 states per eV and atom at the Fermi level.", "The resistivity times λ is 11.8 × 10⁻¹⁶ Ω m² along b, 27.5 at 9° from a and 36.0 at 9° from the normal to the ab plane, with a harmonic mean of 20.1.", "The remaining notes are on the crystal's structure and ground state.", "The crystal's relaxation began in space group Pmmm with 8 atoms in the primitive cell, and didn't keep that symmetry.", "The magnetic order is undecided, since the runs disagree on how the lowest states rank.", "Against the structure on which the magnetic orders were first compared, the lowest one's relaxation strains the crystal by up to 6.7% and shifts atoms by up to 0.31 Å."]}, "run_times": {"this_property": ["r²SCAN single point with band energies, 11 runs (16 atoms, 312 k-points, spin-polarised): from 79 s (bands at 80 k-points) to 3.3 min (bands at 371 k-points) on 16 vCPUs (AMD EPYC), summing to 26 min.", "BoltzTraP2, band interpolation and Boltzmann transport, 4 runs (16 atoms): from 4 s (26 bands, 80 irreducible k-points) to 13 s (28 bands, 1,484 irreducible k-points) on 4 vCPUs (Intel Xeon), summing to 28 s.", "Together these used 6.9 vCPU-hours."]}}